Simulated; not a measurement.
{"formula": "Ra3CoTa2O9", "space_group": "P-3m1", "property": "relaxed structure and formation energy", "method": {"name": "r²SCAN+U (U = 2.3 eV on Co)", "program": "dft", "known_error": "On oxides and halides with a U in our tests, it missed measured formation enthalpies by 0.03 eV per atom and volumes by 1% on average."}, "notes": ["DFT took every step of the relaxation. No distortion of lower symmetry was looked for, except any that an order of spins or orbitals brings, so the crystal may be unstable against one.", "The values with spin–orbit coupling rest on a further run, with no atom moved and the spins started along c. All the others leave it out.", "The hull is built from a list of measured and predicted phases of these elements, in the same method. Most of those were relaxed by a learned potential and then loosely by DFT, which in a few left the potential's cell as it was.", "The energies of the metals with a U, and of O₂, F₂ and Cl₂, each have a shift that is fitted to measured formation enthalpies.", "A label such as Ra1 counts that element's sites, in the structure's order.", "The formation energy is relative to bcc Ra, Co's fitted energy, bcc Ta and O₂'s fitted energy.", "Our list of phases has no other structure of this formula, so none was compared.", "Nearly all the compounds of Ra from which the hull is built are copies of like elements' compounds, so a missing competing phase is likelier than usual.", "Radium has no stable isotope, so this crystal is radioactive.", "Its gap is called direct or indirect in the zone of the magnetic cell, which is twice as large as the crystal's primitive cell and folds its bands.", "In our tests on oxides, the gap in r²SCAN with a U missed measured ones by 0.5 eV on average, and was about as often too wide as too narrow.", "r²SCAN+U can choose the wrong magnetic order, or give one to a crystal that really has none."], "caution": "Some of these results are doubtful; see the notes after them.", "values": {"formation_energy_eV_per_atom": -3.053, "energy_above_hull_meV_per_atom": 0, "band_gap_eV": 3.06, "gap_is_direct": false, "least_direct_gap_eV": 3.18, "density_g_per_cm3": 9.62, "volume_Å3_per_atom": 14.3, "magnetic_order": "antiferromagnetic", "kind_of_order_is_decided_in_this_method": false, "net_moment_μB_per_formula_unit": 0.0, "formation_energy_with_spin_orbit_eV_per_atom": -3.05, "band_gap_with_spin_orbit_eV": 3.05, "dimensions_of_bonding": 3, "is_polar": false, "nearest_neighbours_Å": {"Ta–O": 1.93, "Co–O": 2.18, "Ra–O": 2.92}, "neighbours": {"Ra1": "12 O (6 at 2.92 and 6 at 2.93 Å) [RaO₁₂ cuboctahedron]", "Ra2": "12 O (6 at 2.93, 3 at 2.94 and 3 at 2.97 Å) [RaO₁₂ cuboctahedron]", "Co": "6 O at 2.18 Å [CoO₆ octahedron]", "Ta": "6 O (3 at 1.93 and 3 at 2.11 Å) [TaO₆ octahedron]", "O1": "2 Ta at 2.11 Å (180° apart) and 4 Ra (2 at 2.93 and 2 at 2.97 Å)", "O2": "1 Ta at 1.93 Å, 1 Co at 2.18 Å (Ta–O–Co 177°) and 4 Ra (1 at 2.92, 2 at 2.93 and 1 at 2.94 Å)"}, "shortest_distances_of_other_pairs_Å": {"Ra–Ta": 3.52, "Ra–Co": 3.58}, "lowest_mixture_of_other_formulas": [{"formula": "Ra5Ta4O15", "space_group": "P-3m1", "share_of_atoms": 0.533, "formation_energy_eV_per_atom": -3.315, "structure_is_by_analogy": true}, {"formula": "Ra4Ta2O9", "space_group": "P6_3/m", "share_of_atoms": 0.333, "formation_energy_eV_per_atom": -3.226, "structure_is_by_analogy": true}, {"formula": "CoO", "space_group": "P6_3mc", "share_of_atoms": 0.133, "formation_energy_eV_per_atom": -1.233, "structure_is_from": "the Materials Project"}], "energy_above_that_mixture_meV_per_atom": -45}, "structure": {"cell": {"a": 5.859, "c": 7.212}, "sites": [["Ra", "1a", 0, 0, 0], ["Ra", "2d", "1/3", "2/3", 0.338], ["Co", "1b", 0, 0, 0.5], ["Ta", "2d", "1/3", "2/3", 0.8256], ["O", "3e", 0.5, 0, 0], ["O", "6i", 0.1741, 0.8259, 0.6783]], "relaxed_in": "r²SCAN+U (U = 2.3 eV on Co)", "before_relaxation": {"source": "a guess, made by putting other elements into another crystal's structure, with its cell estimated from like compounds, by learned potentials and a fit to DFT's volumes", "space_group": "P-3m1", "cell": {"a": 5.886, "c": 7.262}, "sites": [["Ra", "1a", 0, 0, 0], ["Ra", "2d", "1/3", "2/3", 0.34], ["Co", "1b", 0, 0, 0.5], ["Ta", "2d", "1/3", "2/3", 0.8248], ["O", "3e", 0.5, 0, 0], ["O", "6i", 0.1717, 0.8283, 0.6757]]}}, "notes_on_the_results": {"notes": ["The lowest orders that were compared lie within 1 meV per magnetic atom of each other, so in this method the crystal would order only below about 10 K, if at all, unless other pairs of spins couple more strongly.", "Through its 12 O, Ra1 shares faces with 6 Ra, 2 Co and 6 Ta, and corners with 12 Ra. Through its 12 O, Ra2 shares faces with 6 Ra, 3 Co and 5 Ta, and corners with 12 Ra. Through its 6 O, Co shares faces with 8 Ra, and corners with 6 Ta. Through its 6 O, Ta shares faces with 8 Ra, and corners with 3 Co and 3 Ta (Ta–O–Ta 180°).", "The CoO in the mixture lies 4 meV per atom below its usual form, which is in space group Fm-3m (COD 1533087).", "The relaxed crystal is itself among the listed phases, one built by analogy with a form of Ba₃CoTa₂O₉.", "The magnetic order is undecided, since the lowest states are too close to rank with confidence.", "The gap depends on the order: in r²SCAN+U and on the same k-points, another state, with a net moment of 3.0 μB per formula unit, has a gap that is 0.28 eV narrower.", "Occupations of the d shells' natural orbitals, out of 1 for each spin, with U = 2.3 eV on Co: Co, majority 1.00 × 5 and minority 0.99 × 2, 0.10 × 2, 0.04.", "The electrons with a U may settle in several states, and this is the lowest that a search found in this cell."]}, "run_times": {"relaxation_and_ground_state": ["r²SCAN+U single point, 10 runs: from 7 s (15 atoms, 36 k-points, light settings) to 72 s (30 atoms, 18 k-points, spin-polarised, light settings) on 4 vCPUs (Intel Xeon), summing to 6.7 min.", "r²SCAN+U single point, 3 runs (spin-polarised): from 17 s (15 atoms, 240 k-points) to 91 s (30 atoms, 120 k-points) on 16 vCPUs (Intel Xeon), summing to 2.2 min.", "r²SCAN+U search for the lowest filling of the orbitals, 2 runs (spin-polarised, light settings): 37 s (30 atoms, 8 k-points) and 89 s (15 atoms, 18 k-points) on 4 vCPUs (Intel Xeon).", "r²SCAN+U relaxation (15 atoms, 4×4×4 k-mesh, spin-polarised, 8 steps): 41 s on 16 vCPUs (Intel Xeon).", "r²SCAN+U single point with band energies, 3 runs (30 atoms, spin-polarised): from 17 s (18 k-points, bands at 13 k-points) to 1.9 min (120 k-points, bands at 72 k-points) on 16 vCPUs, summing to 3.2 min.", "r²SCAN+U+SOC single point with band energies (30 atoms, 18 k-points, bands at 13 k-points): 4.5 min on 16 vCPUs (Intel Xeon).", "Together these used 3.4 vCPU-hours."]}}